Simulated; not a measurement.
{"formula": "V4AuC3", "space_group": "P6_3/mmc", "property": "electric field gradients and quadrupole couplings", "method": {"name": "r²SCAN", "program": "dft", "known_error": "These runs use's own PAW data, which differ from the ground state's."}, "notes": ["The gradients are for atoms at rest. Vzz is the tensor's principal value of largest size. A coupling is the size of eQVzz/h, for the isotope's tabulated quadrupole moment Q (Stone, IAEA, INDC(NDS)-0833, 2021). A site's number counts its element's sites in the structure's order.", "Spin–orbit coupling is left out, which can move the gradients at and beside Au. In our tests it moved some heavy elements' by next to nothing, and Bi's in Bi₂Se₃ by over half."], "values": {"sites": {"V1": {"Vzz_1e21_V_per_m2": 2.86, "asymmetry": 0.0, "isotope": "51V", "quadrupole_coupling_size_MHz": 3.59, "highest_NQR_line_MHz": 0.77}, "V2": {"Vzz_1e21_V_per_m2": -1.02, "asymmetry": 0.0, "isotope": "51V", "quadrupole_coupling_size_MHz": 1.28, "highest_NQR_line_MHz": 0.274}, "Au": {"Vzz_1e21_V_per_m2": -16.3, "asymmetry": 0.0, "Vzz_axis": "along c", "isotope": "197Au", "quadrupole_coupling_size_MHz": 216, "highest_NQR_line_MHz": 108}, "C1": {"Vzz_1e21_V_per_m2": -0.28, "asymmetry": 0.0}, "C2": {"Vzz_1e21_V_per_m2": 0.16, "asymmetry": 0.0}}}, "structure": {"cell": {"a": 2.919, "c": 23.07}, "sites": [["V", "4e", 0, 0, 0.1511], ["V", "4f", "1/3", "2/3", 0.0533], ["Au", "2c", "1/3", "2/3", 0.25], ["C", "2a", 0, 0, 0], ["C", "4f", "1/3", "2/3", 0.6063]], "relaxed_in": "r²SCAN", "starting_structure": "a calculated one from the Open Quantum Materials Database"}, "ground_state": {"method": "r²SCAN", "program": "dft", "energy_above_hull_meV_per_atom": 61, "magnetic_order": "none"}, "notes_on_the_results": {"notes": ["By Löwdin's projections in the DFT code, Au's d orbitals hold 9.62 electrons, and dxy + dx²−y² − (dxz + dyz)/2 − dz² is +0.05, with z along the axis of Vzz. These counts move charge from anions to cations, so they compare only between sites with like neighbours, and to about 0.03 electron. A positive imbalance makes Vzz more positive, but uneven p orbitals, which aren't counted, often outweigh it.", "The gradient at Au is less sure than the known error says. Those of linear gold(I) were 11 to 38% too small, and those of square-planar gold(III) up to 1.9 mm/s off, most of all where the measured one is near zero.", "At V1, V2, C1 and C2, a coarser mesh of k-points may change the gradient by up to a quarter, or by 0.04 × 10²¹ V/m² where it is small."]}, "run_times": {"this_property": ["r²SCAN single point with electric field gradients (16 atoms, 1,452 k-points): 80 s on 4 vCPUs (Intel Xeon).", "r²SCAN single point with electric field gradients on a coarser k-mesh as a check (16 atoms, 867 k-points): 56 s on 4 vCPUs (Intel Xeon).", "r²SCAN single point (16 atoms, 867 k-points): 31 s on 4 vCPUs (AMD EPYC).", "Together these used 11 vCPU-minutes."]}}